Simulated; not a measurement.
{"formula": "FeGe2", "space_group": "I4/mcm", "property": "relaxed structure and ground state", "method": {"name": "BEEF-vdW", "program": "VASP 6.6.1", "in_general": "The crystal is relaxed with density functional theory in VASP, a plane-wave PAW code, using BEEF-vdW, a nonlocal van der Waals functional that was trained on molecules, solids and surfaces, with spin. DFT starts from a learned potential's guess (PET-MAD or PET-OMat) where that lies near the starting structure, and from the starting structure too where the guess goes far. A few collinear magnetic orders are tried wherever a moment survives, and the relaxation keeps the starting symmetry unless such an order lowers it. All this is at 0 K, for perfectly ordered crystals, without zero-point energy, spin–orbit coupling or a Hubbard U. VASP gives the energies, forces and stresses, and our own optimiser moves the atoms and the cell, with the stress corrected for the finite cutoff."}, "structure": {"cell": {"a": 5.954, "c": 4.966}, "sites": [["Fe", "4a", 0, 0, 0.25], ["Ge", "8h", 0.1558, 0.6558, 0]], "relaxed_in": "BEEF-vdW", "starting_structure": "a calculated one from the Materials Project", "before_relaxation": {"space_group": "I4/mcm", "cell": {"a": 5.919, "c": 4.903}, "sites": [["Fe", "4a", 0, 0, 0.25], ["Ge", "8h", 0.1549, 0.6549, 0]]}}, "values": {"volume_Å3_per_atom": 14.67, "density_g_per_cm3": 7.59, "formation_energy_eV_per_atom": 0.003, "band_gap_eV": 0.0, "magnetic_order": "antiferromagnetic", "net_spin_moment_μB_per_formula_unit": 0.0, "largest_atomic_spin_moment_μB": 1.71}, "notes_on_the_results": {"notes": ["Relaxed FeGe₂: space group I4/mcm, 6 atoms in the primitive cell, 14.67 Å³ per atom, 7.59 g/cm³", "Neighbours: Fe has 2 Fe at 2.48 Å and 8 Ge at 2.57 Å. Ge has 4 Fe at 2.57 Å and 3 Ge (1 at 2.62 and 2 at 2.95 Å).", "Formation energy: 0.003 eV per atom, from ferromagnetic bcc Fe (space group Im-3m) and Ge (space group Fd-3m).", "Magnetism: antiferromagnetic, with no net moment. Spins are parallel out to 2.48 Å, and opposed in all of the Fe–Fe pairs at 4.21 Å and in all at 4.89 Å. The spins form alternating (100) layers, 3.0 Å apart. The moments within atomic spheres, whose radii are about 0.4 of each atom's shortest bond and so grow with it, are Fe ±1.71 μB.", "This is the lowest state found from 17 collinear starts. On the structure relaxed from parallel spins, rougher runs with fewer k-points give the states these energies in meV per Fe, by the share of Fe–Fe pairs that are opposed: this order (none at 2.49 Å, all at 4.19 Å and none at 5.93 Å), −36; none at 2.49 Å, 3/4 at 4.19 Å and half at 5.93 Å, −30; none at 2.49 Å, half at 4.19 Å and all at 5.93 Å, −29; none at 2.49 Å, half at 4.19 Å and half at 5.93 Å, −22; parallel, 0; all at 2.49 Å, all at 4.19 Å and none at 5.93 Å, +152. With each relaxed and with the full k-points, this state lies 34 meV per Fe below parallel spins. The list leaves out further states, from +38 up.", "Band gap (BEEF-vdW): none, as the valence and conduction bands overlap, by at least 0.61 eV. The density of states at the Fermi level, averaged over about 0.1 eV, is 0.24 per eV per atom."]}, "run_times": {"this_calculation": ["VASP, BEEF-vdW single point, 17 runs: from 35 s (6 atoms, 45 k-points, spin-polarised, light settings) to 5.8 min (12 atoms, 128 k-points, spin-polarised, light settings) on 16 vCPUs, summing to 50 min.", "VASP, BEEF-vdW single point, 5 runs (24 atoms, spin-polarised): from 5.5 min (64 k-points, light settings) to 11 min (128 k-points) on 32 vCPUs (AMD EPYC), summing to 42 min.", "The learned potential PET-OMat, finite-difference Hessian to precondition DFT's relaxation, 7 runs: from 8 s to 13 s (both of those: 6 atoms) on 4 vCPUs (AMD EPYC), summing to 71 s.", "VASP, BEEF-vdW relaxation, 6 runs: from 2.1 min (6 atoms, 6×6×6 k-mesh, spin-polarised, 3 steps) to 18 min (12 atoms, 108 k-points, spin-polarised, 4 steps) on 16 vCPUs, summing to 57 min.", "VASP, BEEF-vdW relaxation (24 atoms, 75 k-points, spin-polarised, 4 steps): 27 min on 32 vCPUs (AMD EPYC).", "VASP, BEEF-vdW single point with band energies (12 atoms, 250 k-points, bands at 344 k-points, spin-polarised): 48 min on 16 vCPUs (AMD EPYC).", "Together these used 79 vCPU-hours."]}}